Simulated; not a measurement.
{"formula": "FrCuBr3", "space_group": "I4/mmm", "property": "relaxed structure and formation energy", "method": {"name": "r²SCAN+rVV10", "program": "dft", "known_error": "On compounds with a large volume per atom in our tests, it missed measured formation enthalpies by 0.06 eV per atom and volumes by 1.7% on average."}, "notes": ["A learned potential took the relaxation's first steps, and DFT finished it. No distortion of lower symmetry was looked for, except any that an order of spins or orbitals brings, so the crystal may be unstable against one.", "The values with spin–orbit coupling rest on a further run, with no atom moved. All the others leave it out.", "The hull is built from a list of measured and predicted phases of these elements, in the same method. Most of those were relaxed by a learned potential and then loosely by DFT, which in a few left the potential's cell as it was.", "A label such as Cu1 counts that element's sites, in the structure's order.", "The formation energy is relative to bcc Fr (a calculated form, as the solid has never been made), fcc Cu and solid Br₂.", "Nearly all the compounds of Fr from which the hull is built are copies of like elements' compounds, so a missing competing phase is likelier than usual.", "r²SCAN binds monovalent Cu in halides too weakly against divalent Cu and the metal, by 0.3 to 0.5 eV for each Cu atom in our tests against measurement. So it makes the real CuCl, CuBr and CuI unstable, and halides with less Cu too stable.", "Francium has no stable isotope, so this crystal is radioactive."], "caution": "Some of these results are doubtful; see the notes after them.", "values": {"formation_energy_eV_per_atom": -1.089, "energy_above_hull_meV_per_atom": 0, "band_gap_eV": 0.17, "gap_is_direct": false, "least_direct_gap_eV": 0.21, "density_g_per_cm3": 5.75, "volume_Å3_per_atom": 30.4, "magnetic_order": "none", "formation_energy_with_spin_orbit_eV_per_atom": -1.088, "band_gap_with_spin_orbit_eV": 0.17, "least_direct_gap_with_spin_orbit_eV": 0.21, "dimensions_of_bonding": 3, "is_polar": false, "nearest_neighbours_Å": {"Cu–Br": 2.31, "Fr–Br": 3.73}, "neighbours": {"Fr": "12 Br (4 at 3.73 and 8 at 3.82 Å) [FrBr₁₂ cuboctahedron]", "Cu1": "6 Br (2 at 2.31 and 4 at 2.85 Å, the nearest two 180° apart) [CuBr₆ octahedron, uneven bonds]", "Cu2": "6 Br (4 at 2.39 and 2 at 3.22 Å) [CuBr₄ square]", "Br1": "2 Cu at 2.31 and 3.22 Å (180° apart) and 4 Fr at 3.73 Å", "Br2": "2 Cu at 2.39 and 2.85 Å (180° apart) and 4 Fr at 3.82 Å"}, "lowest_mixture_of_other_formulas": [{"formula": "Fr2CuBr4", "space_group": "Pnma", "share_of_atoms": 0.7, "formation_energy_eV_per_atom": -1.34, "structure_is_by_analogy": true}, {"formula": "CuBr2", "space_group": "C2/m", "share_of_atoms": 0.3, "formation_energy_eV_per_atom": -0.422, "structure_is_from": "the Materials Project"}], "energy_above_that_mixture_meV_per_atom": -25}, "structure": {"cell": {"a": 7.413, "c": 11.066}, "sites": [["Fr", "4d", 0, 0.5, 0.25], ["Cu", "2a", 0, 0, 0], ["Cu", "2b", 0, 0, 0.5], ["Br", "4e", 0, 0, 0.2089], ["Br", "8h", 0.2722, 0.2722, 0]], "relaxed_in": "r²SCAN+rVV10", "before_relaxation": {"source": "a guess, made by putting other elements into another crystal's structure, with its cell estimated from like compounds, by learned potentials and a fit to DFT's volumes", "space_group": "I4/mmm", "cell": {"a": 7.537, "c": 11.188}, "sites": [["Fr", "4d", 0, 0.5, 0.25], ["Cu", "2a", 0, 0, 0], ["Cu", "2b", 0, 0, 0.5], ["Br", "4e", 0, 0, 0.207], ["Br", "8h", 0.2732, 0.2732, 0]]}}, "notes_on_the_results": {"notes": ["With a gap as narrow as this crystal's, r²SCAN+rVV10 can put the wrong valley lowest, as it does in Ge.", "Through its 6 Br, each Cu shares corners with 6 Cu (Cu–Br–Cu 180°). That count leaves out Fr.", "Another structure of this formula, one built by analogy with a form of CsCuBr₃, in space group C222_1, lies 5 meV per atom above the crystal, which counts as a tie, and has nearly the same volume.", "The relaxed crystal is itself among the listed phases, one built by analogy with a form of CsAuBr₃.", "No lower state came from starting with parallel or opposed spins.", "The band gap is indirect, from a point near k = (0.35, 0, 0) to a point near k = (0.49, 0, 0). At their nearest, the two edges' k-points lie 0.12 Å⁻¹ apart. The least direct gap lies at a point near k = (0.44, 0, 0). Here k is in the reciprocal axes of the conventional cell.", "Spin–orbit coupling changes the gap by at most a third, and on average narrows the direct gaps by under a third of the least one, so the bands are taken not to be inverted by it.", "In r²SCAN+rVV10, a gap as narrow as this crystal's is often half the real one, or less."]}, "run_times": {"relaxation_and_ground_state": ["The learned potential PET-MAD, first guess at the structure, which DFT may not use (10 atoms): 11 s on 4 vCPUs (AMD EPYC).", "r²SCAN+rVV10 single point, 7 runs (10 atoms): from 11 s (75 k-points, light settings) to 90 s (3×3×3 k-mesh, spin-polarised) on 4 vCPUs, summing to 3.8 min.", "r²SCAN+rVV10 relaxation (10 atoms, 75 k-points, 5 steps): 57 s on 16 vCPUs (Intel Xeon).", "r²SCAN+rVV10 single point with band energies (10 atoms, 75 k-points, bands at 63 k-points): 17 s on 16 vCPUs (Intel Xeon).", "r²SCAN+rVV10 single point with band energies, 3 runs (10 atoms, 75 k-points): from 20 s (bands at 14 k-points) to 61 s (bands at 24 k-points) on 4 vCPUs, summing to 2.2 min.", "r²SCAN+rVV10+SOC single point with band energies, 2 runs (10 atoms, 75 k-points): 46 s (bands at 12 k-points) and 6.0 min (with a search for the band edges over many further k-points) on 16 vCPUs (Intel Xeon).", "Together these used 2.5 vCPU-hours."]}}